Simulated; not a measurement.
{"formula": "BaMg2Bi2", "space_group": "I4/mmm", "property": "surface energy and band edges", "of": {"face": "(1 0 1)", "termination": "Bi, with Mg at 0.54 Å beneath it as cut"}, "method": {"name": "r²SCAN+rVV10 on a slab, with HSE06 for the band edges that are marked so", "program": "dft", "known_error": "In our tests on ten faces, ionisation energies were on average 0.4 eV off in HSE06 and 0.8 in r²SCAN, and up to 1.1 and 1.7 too low (MgO), and seven faces' affinities 0.3 and 0.4 eV off on average, and up to 0.9 and 1.2; the surface energy is untested."}, "notes": ["The slab is bare and stoichiometric. A learned potential (PET-OMat) chose its cut and starting positions, from which r²SCAN+rVV10 relaxed it, with its middle held. A reconstruction may have been missed.", "The remaining notes are on the crystal's structure and ground state.", "The ground state's two gaps alone don't show whether spin–orbit coupling has inverted the bands.", "Without spin–orbit coupling, the gap in r²SCAN+rVV10 of a compound of Pb, Bi or Po can be far wider than the real one, as it is in PbTe and Bi₂Te₃.", "With spin–orbit coupling a gap in r²SCAN+rVV10 is usually too narrow, unless the bands are inverted, so it needn't be nearer the real one than the gap without."], "caution": "Some of these results are doubtful; see the notes after them.", "values": {"surface_energy_J_per_m2": 0.65, "ionisation_energy_eV": 4.33, "electron_affinity_eV": 3.87, "ionisation_energy_hse06_eV": 4.35, "electron_affinity_hse06_eV": 3.8, "gap_at_face_eV": 0.46, "tensile_surface_stress_averaged_over_directions_N_per_m": 0.2, "outer_atoms_move_out_from_slab_middle_A": {"Bi": 0.05}}, "structure": {"cell": {"a": 4.625, "c": 14.981}, "sites": [["Ba", "2a", 0, 0, 0], ["Mg", "4d", 0, 0.5, 0.25], ["Bi", "4e", 0, 0, 0.372]], "relaxed_in": "r²SCAN+rVV10", "starting_structure": "a calculated one from the Alexandria database", "slab": {"atoms": 30, "thickness_A": 26.5, "surface_cell": {"a": 4.63, "b": 8.17, "gamma": 106.4}}}, "ground_state": {"method": "r²SCAN+rVV10", "program": "dft", "energy_above_hull_meV_per_atom": 21, "magnetic_order": "none"}, "notes_on_the_results": {"notes": ["The cut breaks 11.0 Ba–Bi (3.79 Å) and 5.5 Mg–Bi (2.95 Å) bonds per nm², besides 5.5 Mg–Mg (3.27 Å) contacts, for the two new faces together.", "The values leave out spin–orbit coupling, which takes the crystal's gap from 0.46 to 0.07 eV, and can move both band edges. If it inverts the bands, the real face may have states that cross the gap.", "Another cut of this face gives 0.69 J/m².", "The remaining notes are on the crystal's structure and ground state.", "The crystal lies 21 meV per atom above another structure of this formula, a measured one (COD 7221204) in space group P-3m1."]}, "run_times": {"this_property": ["The learned potential PET-OMat, first guess at the structure, which DFT may not use (5 atoms): 7 s on 4 vCPUs (AMD EPYC).", "The learned potential PET-OMat, screening and relaxations of candidate slabs, 3 runs (at most 128 atoms): from 30 s (1 face) to 3.0 min (13 faces) on 16 vCPUs, summing to 4.1 min.", "r²SCAN+rVV10 relaxation in a fixed cell, 8 runs (cell with vacuum): from 12 s (20 atoms, 16 k-points, 2 steps) to 66 s (60 atoms, 9 k-points, 5 steps) on 16 vCPUs (AMD EPYC), summing to 4.0 min.", "r²SCAN+rVV10 single point, 6 runs: from 18 s (10 atoms, 5×5×5 k-mesh) to 70 s (25 atoms, 8 k-points, cell with vacuum) on 4 vCPUs (Intel Xeon), summing to 3.5 min.", "r²SCAN+rVV10 single point, 10 runs: from 9 s (10 atoms, 128 k-points) to 2.8 min (60 atoms, 16 k-points, cell with vacuum) on 16 vCPUs, summing to 6.1 min.", "r²SCAN+rVV10 single point with band energies, 4 runs (cell with vacuum): from 32 s (30 atoms, 25 k-points, bands at 16 k-points) to 2.1 min (60 atoms, 16 k-points, bands at 17 k-points) on 16 vCPUs, summing to 5.1 min.", "r²SCAN+rVV10 single point with band energies (5 atoms, 147 k-points, bands at 1 k-point): 7 s on 4 vCPUs (Intel Xeon).", "HSE06 single point with band energies (5 atoms, 147 k-points, bands at 7 k-points): 19 s on 16 vCPUs (AMD EPYC).", "HSE06 single point, 4 runs (cell with vacuum): from 27 s (20 atoms, 9 k-points) to 3.5 min (40 atoms, 4 k-points) on 16 vCPUs, summing to 5.5 min.", "Together these used 6.9 vCPU-hours.", "These runs were for 4 cuts of its faces together."]}}